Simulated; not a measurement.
{"formula": "Co2Ni5", "space_group": "C2/c", "property": "orbital make-up of the electronic states", "method": {"name": "r²SCAN, with Löwdin's projections of the states", "program": "our DFT code", "known_error": "In our tests on 61 crystals, our DFT code and VASP agreed within 0.05 eV on a centre and 1 point on a share nine times in ten, but another choice of orbitals often changes a share by 10 to 60% of itself, and typically moves a centre by 0.1 eV, or by 0.3 for an early metal's d and 0.7 for a metal's p."}, "notes": ["Our DFT code projects the states on free atoms' orbitals, made orthogonal by Löwdin's method, and our own script averages over energy, so counts and shares are approximate.", "A shell's centre is the mean energy of the middle 80% of its filled states, over all its element's atoms, and its marks are the means around their 10% and 90% points. Its count includes its share of the bonds, so a formally empty shell has one too.", "Energies are from the Fermi level, and states are counted down to −12 eV. A shell may have gaps between its marks, so its centre is a mean and needn't be a level. Weight in a distant band can pull a mark far out, and the centre too.", "Densities of states are of both spins, and are converged to about 5%, except beside narrow peaks and in dips. Those at the Fermi level are averaged over about 0.1 eV, so beside a steep edge they take in its tail.", "The rest of the states lies in shells that aren't named, such as most elements' outer s, or in no orbital, as between the atoms. Most metals' empty p shells aren't projected on, so their neighbours' counts and shares take in part of that weight.", "The remaining notes are on the crystal's structure and ground state.", "r²SCAN puts the magnetic metals Cr, Fe and Co too low in energy beside many of their compounds, so one that has been made can seem unstable, most of all where that element is among its competing phases.", "r²SCAN can give a metal moments that are too large, or that the real one lacks, and can choose the wrong order."], "structure": {"cell": {"a": 10.898, "b": 4.296, "c": 6.332, "beta": 93.09}, "sites": [["Co", "8f", 0.0707, 0.161, 0.1068], ["Ni", "4e", 0, 0.6614, 0.25], ["Ni", "8f", 0.1415, 0.337, 0.4649], ["Ni", "8f", 0.2142, 0.1643, 0.8217]], "relaxed_in": "r²SCAN", "starting_structure": "a calculated one from the Alexandria database"}, "values": {"filled_shells": {"Co 3d": {"electrons_per_atom": 7.7, "centre_eV": -3.06, "lower_mark_eV": -5.1, "upper_mark_eV": -1.0}, "Ni 3d": {"electrons_per_atom": 8.8, "centre_eV": -2.45, "lower_mark_eV": -4.5, "upper_mark_eV": -0.9}}, "states_at_the_fermi_level_per_eV_per_atom": 1.1, "mean_states_per_eV_per_atom_in_ranges_from_the_fermi_level": {"−1.5 to 0 eV": 1.49, "−0.3 to 0 eV": 1.0, "0 to 0.3 eV": 1.12, "0 to 1.5 eV": 0.87}, "shares_at_the_fermi_level_percent": {"Ni 3d": 70, "Co 3d": 21, "the rest": 9}, "states_at_the_fermi_level_per_eV_per_atom_of_its_element": {"Co 3d": 0.82, "Ni 3d": 1.07}}, "ground_state": {"method": "r²SCAN", "program": "our DFT code", "energy_above_hull_meV_per_atom": 30, "magnetic_order": "ferromagnetic"}, "notes_on_the_results": {"notes": ["Within 1.5 eV of the Fermi level the density of states, per eV and atom and averaged over about 0.1 eV, is highest (3.22) at −1.35 eV. It stays above half of that from −2.28 to −1.07 eV, which reaches beyond those 1.5 eV. Within 1.5 eV of the Fermi level it is lowest (0.32) at the upper end of that range."]}, "run_times": {"this_property": ["Our DFT code, r²SCAN single point with density of states (14 atoms, 486 k-points, 3,179-point k-mesh for the density of states, spin-polarised): 4.6 min on 16 vCPUs (AMD EPYC)."]}}